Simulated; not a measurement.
{"formula": "Cs2NaErCl6", "space_group": "Fm-3m", "property": "point defect", "of": {"defect": "Mg on Er's site"}, "method": {"name": "HSE06 supercell at one k-point, with the atoms held where r²SCAN+rVV10 left them after a search in PBEsol, and corrected for its size", "program": "VASP 6.6.1, with our DFT code for the band gap and the permittivities, and pydefect 0.10.1 for the correction", "known_error": "Only two deep acceptors' levels were checked, which were 0.06 and 0.13 eV deeper than measured; it binds localised holes less deeply than our study in r²SCAN, by up to 2 eV in the widest gaps."}, "notes": ["Charges from +3 to −1 were calculated, in a supercell of 50 atoms whose images lie 10.6 Å apart. There, at one mean-value k-point, away from Γ, VASP relaxed 19 defect structures with PBEsol, and then, with r²SCAN+rVV10, the best at each charge that the defect held. A relaxation stops, often at its first step in the second functional, once it is predicted to gain under 4 meV more in the first or 8 meV in the second, and that gain is counted. One that runs out of steps may have up to 50 meV left. The size correction (after Kumagai and Oba) uses a static permittivity of 7.1.", "This Mg has no valence electron left to give once the defect's charge is −1, so at +1 the further holes are on the host's atoms. Only the nearest neighbours are listed, so longer bonds may be left out.", "The remaining notes are on the crystal's structure and ground state.", "Er is calculated as trivalent, with its 4f electrons held in the core, so their moment and levels are left out. Its PAW file is pslibrary's, regenerated with an added f projector that was set by agreement with VASP.", "The gap in r²SCAN+rVV10 is usually too narrow, but the 4f levels that are left out, above all Pr's and Tb's, can really lie inside a wide gap, and make the real one narrower still."], "caution": "Some of these results are doubtful; see the notes after them.", "values": {"host_band_gap_eV": 6.71, "stable_charges": [1, 0, -1], "further_charges_may_be_stable": true, "transition_levels": [{"charges": "+1/0", "above_valence_band_eV": 1.03, "below_conduction_band_eV": 5.68}, {"charges": "0/-1", "above_valence_band_eV": 1.1, "below_conduction_band_eV": 5.62}]}, "structure": {"cell": {"a": 10.59}, "sites": [["Cs", "8c", 0.25, 0.25, 0.25], ["Na", "4a", 0, 0, 0], ["Er", "4b", 0.5, 0.5, 0.5], ["Cl", "24e", 0.2555, 0, 0]], "relaxed_in": "r²SCAN+rVV10", "starting_structure": "a calculated one from the Materials Project"}, "ground_state": {"method": "r²SCAN+rVV10", "program": "our DFT code", "energy_above_hull_meV_per_atom": 0, "magnetic_order_without_4f_moments": "none"}, "notes_on_the_results": {"notes": ["VASP then ran HSE06 on three of the defect's structures and on the perfect cell, with the atoms held. Those are the states that were stable in r²SCAN or might become so, and the hybrid hasn't tested any other charge. The valence-band top is the perfect cell's highest level, moved by r²SCAN's step from its k-point to the true top, and the gap of 6.7 eV is HSE06's by our DFT code. The 4f electrons of Er are held in the core, so any band edge, level or trapping that they would bring is left out.", "As the Fermi level rises through the gap, the defect's charge goes from +1 to 0, then −1. (+1/0) lies 1.03 eV above the valence-band top and 5.68 eV below the conduction-band bottom. (0/−1) lies 1.10 eV above the valence-band top and 5.62 eV below the conduction-band bottom.", "Counting from the valence-band top, the study from r²SCAN+rVV10's energies, in the same gap, has (0/−1) at 2.03 eV. That study's energy at a charge of 0 isn't plain r²SCAN's, whose self-interaction tends to spread a carrier. The trapped hole's energy is taken from its orbital, as calculated in the same structure without that carrier.", "At a charge of −1, it has 6 Cl at 2.52 Å, where Er had 6 Cl at 2.59 Å. At a charge of 0, with one unpaired electron and 97% of the atoms' spin on two Cl, it has 6 Cl at 2.40 to 2.59 Å, where Er had 6 Cl at 2.59 Å. At a charge of +1, it has 4 Cl at 2.31 to 2.42 Å, where Er had 6 Cl at 2.59 Å (of which 2 Cl are now 2.97 to 3.00 Å away), and lies 0.5 Å off the site, and 2 Cl atoms have moved 0.9 to 1.0 Å off their sites, and two Cl have formed a bond of 1.99 Å.", "With self-interaction taken out, the study in r²SCAN traps a hole 2.03 eV from the valence-band top, at a charge of 0. Methods can differ by half an eV or more on such a carrier, even on one structure.", "No starting structure put a second hole into the first one's distortion, so a state with two may lie lower than any here, which would deepen its level or add one.", "The charge 0 is stable by only 0.04 eV, which is within this method's error, so it may not be stable at all. In the study in r²SCAN, the last hole at a charge of +1 is bound hardly more deeply, if at all, than one that traps itself in the perfect crystal, which gains 0.93 eV with its self-interaction avoided. So it may belong or pass to the host, and that charge may not be stable. HSE06 often makes so wide a gap too narrow, by a few tenths of an eV or, in the widest, by over 2 eV, so levels may lie further from one edge or both than is given, and one just inside the true gap may be missed."]}, "run_times": {"this_property": ["Our DFT code, r²SCAN single point, 2 runs (10 atoms): 7 s (3×3×3 k-mesh) and 7 s (5×5×5 k-mesh) on 4 vCPUs (AMD EPYC).", "Our DFT code, r²SCAN single point with band energies, 3 runs (10 atoms): from 7 s (3×3×3 k-mesh, bands at 2 k-points) to 10 s (3×3×3 k-mesh, bands at 20 k-points) on 4 vCPUs (AMD EPYC), summing to 26 s.", "Our DFT code, HSE06 single point (10 atoms, 16 k-points): 16 s on 16 vCPUs (AMD EPYC).", "Our DFT code, r²SCAN DFPT Γ-point phonons, permittivity and Born charges with their ground state (10 atoms, 3×3×3 k-mesh, 4×4×4 k-mesh for the field's response in a reduced basis, 10×10×10 k-mesh for the sum of the electric susceptibility): 4.0 min on 4 vCPUs (AMD EPYC).", "pydefect, finite-size charge corrections, 30 runs: 2 to 4 s each on 4 vCPUs, summing to 80 s.", "Its runs, timed or not, include those on the perfect crystal, and the semilocal search for the defect's structures."]}}